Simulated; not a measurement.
{"formula": "Y2TiIr4P3", "space_group": "P-4m2", "property": "plasma frequency and Fermi velocity", "method": {"name": "r²SCAN", "program": "The DFT code and BoltzTraP2 26.3.1", "known_error": "In our tests on 28 metals, its plasma frequencies missed the measured ones by 13% in the median and were mostly too high, most of all in the magnets Fe and FeSn, at 1.7 and 2.6 times the measured."}, "notes": ["BoltzTraP2 interpolated the bands from 315 irreducible k-points. The sums over the Fermi surface are at 300 K, without spin–orbit coupling. The plasma frequency is Drude's, unscreened. All electrons are taken to have one mean free path λ, which isn't calculated. Correlations that make electrons heavier are left out."], "values": {"plasma_frequency_eV": 2.1, "rms_fermi_velocity_1e5_m_per_s": 2.21, "resistivity_times_mean_free_path_1e-16_ohm_m2": 26.5, "lowest_plasma_frequency_eV": 1.99, "highest_plasma_frequency_eV": 2.15, "resistivity_times_mean_free_path_along_best_axis_1e-16_ohm_m2": 26.3, "resistivity_times_mean_free_path_along_worst_axis_1e-16_ohm_m2": 27.0}, "structure": {"cell": {"a": 3.982, "c": 10.379}, "sites": [["Y", "2g", 0, 0.5, 0.2651], ["Ti", "1a", 0, 0, 0], ["Ir", "1c", 0.5, 0.5, 0.5], ["Ir", "1d", 0, 0, 0.5], ["Ir", "2g", 0, 0.5, 0.8573], ["P", "1b", 0.5, 0.5, 0], ["P", "2g", 0, 0.5, 0.6352]], "relaxed_in": "r²SCAN", "starting_structure": "a calculated one from the Alexandria database"}, "ground_state": {"method": "r²SCAN", "program": "dft", "energy_above_hull_meV_per_atom": 95, "magnetic_order": "none"}, "notes_on_the_results": {"notes": ["The plasma frequency is 2.15 eV in the ab plane and 1.99 along c, with a root mean square of 2.10. On their own k-mesh, these sums have 0.57 states per eV and atom at the Fermi level.", "The resistivity times λ is 26.3 × 10⁻¹⁶ Ω m² in the ab plane and 27.0 along c, with a harmonic mean of 26.5."]}, "run_times": {"this_property": ["r²SCAN single point with band energies (10 atoms, 256 k-points, bands at 56 k-points): 33 s on 4 vCPUs (Intel Xeon).", "r²SCAN single point with band energies, 4 runs (10 atoms, 256 k-points): from 13 s (bands at 320 k-points) to 19 s (bands at 315 k-points) on 16 vCPUs, summing to 66 s.", "BoltzTraP2, band interpolation and Boltzmann transport, 3 runs (10 atoms, 5 bands): from 4 s (56 irreducible k-points) to 5 s (315 irreducible k-points) on 4 vCPUs (AMD EPYC), summing to 13 s.", "Together these used 21 vCPU-minutes."]}}